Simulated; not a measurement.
{"formula": "Hf2ZrSe6", "space_group": "C2/m", "property": "Seebeck coefficient against doping and temperature", "of": {"carriers": "electrons"}, "method": {"name": "Boltzmann equation at a constant relaxation time, on HSE06's bands with spin–orbit coupling, as our own script fitted them to its levels and r²SCAN's", "program": "The DFT code and BoltzTraP2 26.3.1", "known_error": "In our tests on 16 doped crystals with gaps under 1 eV in r²SCAN, it missed 66 measured coefficients by 20 μV/K in the median, and nine in ten by under 70. Our checks add no k-points between the lines that a note describes, so a value can occasionally be off by several times what they show, above all where many bands cross near an edge, as in a supercell."}, "notes": ["Each mass is that of one parabolic band with as many electrons and the same conductivity or Seebeck coefficient. Those are of the electrons alone, and count the undoped crystal's own among them.", "The values without an axis are for grains of all orientations side by side. In so low a symmetry the axes are the conductivity's principal ones, which are found anew at each doping and temperature.", "While one sign of carrier conducts, the coefficient depends on how the relaxation time changes with energy, and not on its length. The second set of values has scattering in proportion to the density of states, which in doped crystals missed measurements by more, nearly always falling short, and sometimes had the wrong sign.", "The highest power factor is sought among the dopings of 10¹⁷ to 10²¹ per cm³ that give the coefficient the carriers' own sign, and leave the Fermi level within 0.5 eV of the gap.", "Doping only moves the Fermi level in the static crystal's bands, which is crude at 10²¹ per cm³. Phonon drag and polarons are left out, and whether the crystal can be so doped or so heated isn't calculated.", "The remaining notes are on the crystal's structure and ground state.", "With spin–orbit coupling a gap in r²SCAN+rVV10 is usually too narrow, so it needn't be nearer the real one than the gap without."], "caution": "Some of these results are doubtful; see the notes after them.", "structure": {"cell": {"a": 16.725, "b": 3.766, "c": 7.701, "beta": 105.07}, "sites": [["Hf", "4i", 0.333, 0, 0.6664], ["Zr", "2a", 0, 0, 0], ["Se", "4i", 0.1667, 0, 0.0876], ["Se", "4i", 0.1678, 0, 0.5801], ["Se", "4i", 0.4981, 0, 0.7498]], "relaxed_in": "r²SCAN+rVV10", "starting_structure": "a calculated one from the Alexandria database"}, "values": {"net_doping_per_cm3": [1e+18, 1e+19, 1e+20, 1e+21], "seebeck_coefficient_microvolt_per_K": {"300 K": [-530, -334, -153, -40], "600 K": [-620, -424, -232, -77], "900 K": [-315, -467, -282, -111]}, "seebeck_coefficient_with_scattering_by_density_of_states_microvolt_per_K": {"300 K": [-472, -278, -110, -20], "600 K": [-560, -370, -183, -40], "900 K": [10, -395, -229, -64]}, "seebeck_coefficient_by_axis_microvolt_per_K": {"best conducting": {"300 K": [-525, -329, -152, -41], "600 K": [-620, -424, -233, -82], "900 K": [-320, -470, -285, -118]}, "second": {"300 K": [-538, null, -156, -43], "600 K": [-624, -428, -236, -79], "900 K": [-283, -470, -286, -114]}, "third": {"300 K": [-527, -331, -149, -31], "600 K": [-612, -415, -222, -56], "900 K": [-390, -452, -262, -79]}}, "conductivity_over_relaxation_time_1e18_per_ohm_m_s": {"300 K": [0.068, 0.68, 6.6, 56], "600 K": [0.064, 0.64, 6.3, 54], "900 K": [0.12, 0.6, 5.8, 51]}, "conductivity_over_relaxation_time_by_axis_1e18_per_ohm_m_s": {"best conducting": {"300 K": [0.093, 0.92, 8.8, 75], "600 K": [0.085, 0.85, 8.3, 73], "900 K": [0.16, 0.81, 7.9, 70]}, "second": {"300 K": [0.076, null, 7.7, 69], "600 K": [0.074, 0.74, 7.3, 66], "900 K": [0.14, 0.71, 6.9, 62]}, "third": {"300 K": [0.036, 0.35, 3.4, 25], "600 K": [0.032, 0.32, 3.1, 23], "900 K": [0.05, 0.28, 2.7, 20]}}, "undoped_seebeck_coefficient_microvolt_per_K": {"600 K": 11, "900 K": -28}, "undoped_seebeck_coefficient_with_scattering_by_density_of_states_microvolt_per_K": {"600 K": 435, "900 K": 247}, "undoped_seebeck_coefficient_by_axis_microvolt_per_K": {"best conducting": {"600 K": 24, "900 K": -34}, "second": {"600 K": null, "900 K": null}, "third": {"600 K": -358, "900 K": -142}}, "undoped_conductivity_over_relaxation_time_1e18_per_ohm_m_s": {"600 K": 0.0045, "900 K": 0.1}, "undoped_conductivity_over_relaxation_time_by_axis_1e18_per_ohm_m_s": {"best conducting": {"600 K": 0.0061, "900 K": 0.14}, "second": {"600 K": 0.0059, "900 K": 0.13}, "third": {"600 K": 0.0015, "900 K": 0.038}}, "undoped_carriers_of_each_sign_per_cm3": {"600 K": 3.3e+16, "900 K": 8.4e+17}, "fermi_level_above_the_conduction_band_bottom_eV": {"300 K": [-0.09, -0.03, 0.05, 0.25], "600 K": [-0.24, -0.12, 0.01, 0.24], "900 K": [-0.38, -0.23, -0.05, 0.22]}, "conductivity_mass_in_electron_masses": {"300 K": [0.41, 0.42, 0.42, 0.5], "600 K": [0.44, 0.44, 0.45, 0.52], "900 K": [0.48, 0.48, 0.48, 0.55]}, "seebeck_mass_in_electron_masses": {"300 K": [1.3, 1.3, 1.4, 1.3], "600 K": [1.4, 1.4, 1.4, 1.3], "900 K": [1.4, 1.4, 1.4, 1.4]}, "highest_power_factor_over_relaxation_time_1e10_W_per_m_K2_s": {"300 K": 16, "600 K": 41, "900 K": 67}, "doping_at_that_power_factor_per_cm3": {"300 K": 1e+20, "600 K": 3e+20, "900 K": 5e+20}, "seebeck_coefficient_at_that_power_factor_microvolt_per_K": {"300 K": -132, "600 K": -144, "900 K": -151}, "gap_of_these_bands_eV": 0.77}, "ground_state": {"method": "r²SCAN+rVV10", "program": "dft", "energy_above_hull_meV_per_atom": 9, "magnetic_order": "none"}, "notes_on_the_results": {"notes": ["The bands are r²SCAN's, corrected by a fit to HSE06's own levels at 39 k-points. Near the edges the fit misses a point that is left out of it by about 2 meV, on average.", "The bands have a gap of 0.77 eV, against a gap of 0.46 eV in r²SCAN with spin–orbit coupling. HSE06 was made self-consistent on a thin k-mesh, which can widen a narrow gap by about 0.05 eV.", "Within 0.3 eV of their bottom, the conduction bands have minima at the zone-boundary point k = (1, 0, 0) (one valley) and at the zone-boundary point k = (0.5, 0.5, 0) (2 valleys, 0.01 eV higher). Here k is in the reciprocal axes of the conventional cell. Valleys with a barrier of under 15 meV between them count as one. Where two bands cross, the interpolation can make the crossing look like a valley.", "The sums count the calculated bands' states within 1.2 eV of the band edges, with BoltzTraP2's limit on the Fermi function's argument (fd._FD_XMAX) set to 60. For the second set, our script finds the mean squared velocity at each energy in bins of 0.005 meV, on up to eight randomly shifted k-meshes.", "BoltzTraP2 interpolated the bands from 1,276 k-points that symmetry leaves distinct, and misses further points near the edges by about 1 meV. The crystal's lattice planes lie up to 8.1 Å apart, so each k-point near a band edge was put on a line of 16 across the zone, at right angles to those planes. As a check, the sums were repeated with lines of half as many, and with a Fourier series that is smoother from one line to the next, each time with other random shifts. That changes the given tables of Seebeck coefficients and conductivities by 5% or less, with a coefficient's size taken as at least 86 μV/K and at most 500. Any that it changes by over 5%, or doesn't give, is null, as is an axis's coefficient wherever its conductivity is. So is any mass or power factor that rests on one, or itself changes by over 10%, or whose best doping isn't settled.", "The undoped crystal's own electrons and holes change the coefficient by 10 μV/K or more up to 10¹⁸ per cm³ at 900 K, and the second set's often at heavier doping and lower temperature too. Those values hang on the gap, and on giving electrons and holes the same relaxation time.", "The undoped values hang on the gap, and the coefficient above all on the assumption that electrons and holes have the same relaxation time. At 900 K the two sets disagree even in its sign, so the bands alone don't settle it. At 600 K they hold only for a perfect crystal, since a real one's defects can outnumber so few carriers. At 300 K so few carriers cross the gap that they aren't given.", "The remaining notes are on the crystal's structure and ground state.", "At its size, the gap in r²SCAN+rVV10 is typically 20 to 40% too narrow, by our tests, and can be under half the real one."]}, "run_times": {"this_property": ["r²SCAN single point, 2 runs (9 atoms): 8 s (36 k-points) and 21 s (160 k-points) on 4 vCPUs (AMD EPYC).", "r²SCAN single point with band energies (9 atoms, 96 k-points, bands at 178 k-points): 16 s on 16 vCPUs (AMD EPYC).", "r²SCAN single point with band energies, 2 runs (9 atoms, 96 k-points): 17 s (bands at 21 k-points) and 17 s (bands at 11 k-points) on 4 vCPUs (AMD EPYC).", "r²SCAN+SOC single point with band energies, 10 runs (9 atoms, 96 k-points): from 13 s (bands at 4 k-points) to 46 s (bands at 85 k-points) on 16 vCPUs, summing to 4.6 min.", "Gaussian-process model of a hybrid's correction to the bands, 3 runs: 1 to 2 s each on 4 vCPUs (Intel Xeon), summing to 4 s.", "HSE06+SOC single point with band energies, 3 runs (9 atoms, 25 k-points, light settings): from 58 s to 79 s (both of those: bands at 9 k-points) on 32 vCPUs, summing to 3.5 min.", "r²SCAN+SOC single point with band energies, 9 runs (9 atoms, 96 k-points): from 34 s (bands at 89 k-points) to 80 s (bands at 90 k-points) on 16 vCPUs (Intel Xeon), summing to 7.6 min.", "BoltzTraP2, band interpolation and Boltzmann transport, 3 runs (9 atoms, 8 bands): from 11 s to 18 s (both of those: 1,276 irreducible k-points) on 4 vCPUs (AMD EPYC), summing to 44 s.", "BoltzTraP2, band interpolation and search for valleys (9 atoms, 8 bands, 475 irreducible k-points): 6 s on 4 vCPUs (AMD EPYC).", "Together these used 5.3 vCPU-hours."]}}